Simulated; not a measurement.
{"formula": "ZrV4Ru5", "space_group": "P4/mmm", "property": "magnetic moments under pressure", "method": {"name": "r²SCAN, from cells of slightly less and more volume with the shape and atoms relaxed, at 0 K", "program": "dft", "known_error": "In our tests of r²SCAN on three strongly magnetic metals, the net moment's fall with pressure was within 12% of the measured one in two of them, but three times too small in YFe₂, and in 29 crystals whose d ln m/d ln V was 1 or more, another meta-GGA found no magnetic order in half, and typically differed by a factor of two in the rest."}, "notes": ["The remaining notes are on the crystal's structure and ground state.", "r²SCAN can give a metal moments that are too large, or that the real one lacks, and can choose the wrong order."], "caution": "The crystal's structure or ground state is in some doubt; see the notes after the results.", "structure": {"cell": {"a": 2.978, "c": 16.047}, "sites": [["Zr", "1a", 0, 0, 0], ["V", "2g", 0, 0, 0.2131], ["V", "2g", 0, 0, 0.405], ["Ru", "1d", 0.5, 0.5, 0.5], ["Ru", "2h", 0.5, 0.5, 0.1311], ["Ru", "2h", 0.5, 0.5, 0.3139]], "relaxed_in": "r²SCAN", "starting_structure": "a calculated one from the Alexandria database"}, "values": {"log_moment_slope_with_log_volume": 5.25, "hydrostatic_bulk_modulus_GPa": 231}, "ground_state": {"method": "r²SCAN", "program": "dft", "energy_above_hull_meV_per_atom": 45, "magnetic_order": "antiferromagnetic", "kind_of_order_is_decided_in_this_method": false}, "notes_on_the_results": {"notes": ["With 2% less and more volume (steps of 0.02 in ln V), and the shape and atoms relaxed, in the same magnetic order, the pressure changes by +4.85 and −4.39 GPa, which is a bulk modulus of 231 GPa. Each 1% of volume changes a by 0.32% and c by 0.36%.", "The integral of the spin density's size, which is 0.24 μB per atom, changes by −9.67% when squeezed and by +11.33% when stretched, so d ln m/d ln V is 5.25.", "The remaining notes are on the crystal's structure and ground state.", "The magnetic order is undecided, since the lowest states are too close to rank with confidence."]}, "run_times": {"this_property": ["r²SCAN relaxation in a fixed cell, 5 runs (20 atoms, 288 k-points, spin-polarised, 3 steps): 1.9 to 3.0 min each on 16 vCPUs (Intel Xeon), summing to 12 min."]}}